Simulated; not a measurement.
{"formula": "AgAl5", "space_group": "Pmmm", "property": "plasma frequency and Fermi velocity", "method": {"name": "r²SCAN", "program": "The DFT code and BoltzTraP2 26.3.1", "known_error": "In our tests on 28 metals, its plasma frequencies missed the measured ones by 13% in the median and were mostly too high, most of all in the magnets Fe and FeSn, at 1.7 and 2.6 times the measured."}, "notes": ["BoltzTraP2 interpolated the bands from 6208 irreducible k-points. The sums over the Fermi surface are at 300 K, without spin–orbit coupling. The plasma frequency is Drude's, unscreened. All electrons are taken to have one mean free path λ, which isn't calculated. Correlations that make electrons heavier are left out."], "caution": "The crystal's structure or ground state is in some doubt; see the notes after the results.", "values": {"plasma_frequency_eV": 9.49, "rms_fermi_velocity_1e5_m_per_s": 12.6, "resistivity_times_mean_free_path_1e-16_ohm_m2": 7.3, "lowest_plasma_frequency_eV": 8.63, "highest_plasma_frequency_eV": 10.44, "resistivity_times_mean_free_path_along_best_axis_1e-16_ohm_m2": 6.18, "resistivity_times_mean_free_path_along_worst_axis_1e-16_ohm_m2": 8.69}, "structure": {"cell": {"a": 2.852, "b": 4.025, "c": 8.48}, "sites": [["Ag", "1a", 0, 0, 0], ["Al", "1h", 0.5, 0.5, 0.5], ["Al", "2q", 0, 0, 0.3355], ["Al", "2t", 0.5, 0.5, 0.1701]], "relaxed_in": "r²SCAN", "starting_structure": "a calculated one from the Alexandria database"}, "ground_state": {"method": "r²SCAN", "program": "dft", "energy_above_hull_meV_per_atom": 40, "magnetic_order": "none"}, "notes_on_the_results": {"notes": ["The plasma frequency is 10.44 eV along b, 9.30 along a and 8.63 along c, with a root mean square of 9.49. On their own k-mesh, these sums have 0.35 states per eV and atom at the Fermi level.", "The resistivity times λ is 6.18 × 10⁻¹⁶ Ω m² along b, 7.47 along a and 8.69 along c, with a harmonic mean of 7.30.", "The remaining notes are on the crystal's structure and ground state.", "Another structure of this formula, one from Alexandria in space group P-3m1, lies 24 meV per atom below the crystal."]}, "run_times": {"this_property": ["r²SCAN single point with band energies, 5 runs (6 atoms, 420 k-points): from 8 s (bands at 150 k-points) to 18 s (bands at 320 k-points) on 4 vCPUs (Intel Xeon), summing to 73 s.", "r²SCAN single point with band energies, 6 runs (6 atoms, 420 k-points): from 3 s (bands at 351 k-points) to 29 s (bands at 2,304 k-points) on 16 vCPUs, summing to 68 s.", "BoltzTraP2, band interpolation and Boltzmann transport, 4 runs (6 atoms, 6 bands): from 10 s (150 irreducible k-points) to 34 s (2,304 irreducible k-points) on 4 vCPUs (Intel Xeon), summing to 68 s.", "BoltzTraP2, band interpolation and Boltzmann transport (6 atoms, 6 bands, 6,208 irreducible k-points): 2.1 min on 32 vCPUs (Intel Xeon).", "Together these used 95 vCPU-minutes."]}}